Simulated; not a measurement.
{"formula": "MgAu5", "space_group": "C2/m", "property": "plasma frequency and Fermi velocity", "method": {"name": "r²SCAN", "program": "The DFT code and BoltzTraP2 26.3.1", "known_error": "In our tests on 28 metals, its plasma frequencies missed the measured ones by 13% in the median and were mostly too high, most of all in the magnets Fe and FeSn, at 1.7 and 2.6 times the measured."}, "notes": ["BoltzTraP2 interpolated the bands from 12008 irreducible k-points. The sums over the Fermi surface are at 300 K, without spin–orbit coupling. The plasma frequency is Drude's, unscreened. All electrons are taken to have one mean free path λ, which isn't calculated. Correlations that make electrons heavier are left out."], "caution": "The crystal's structure or ground state is in some doubt; see the notes after the results.", "values": {"plasma_frequency_eV": 7.48, "rms_fermi_velocity_1e5_m_per_s": 11.6, "resistivity_times_mean_free_path_1e-16_ohm_m2": 10.5, "lowest_plasma_frequency_eV": 7.27, "highest_plasma_frequency_eV": 7.79, "resistivity_times_mean_free_path_along_best_axis_1e-16_ohm_m2": 9.84, "resistivity_times_mean_free_path_along_worst_axis_1e-16_ohm_m2": 10.9}, "structure": {"cell": {"a": 5.03, "b": 8.772, "c": 5.052, "beta": 110.32}, "sites": [["Mg", "2a", 0, 0, 0], ["Au", "2d", 0, 0.5, 0.5], ["Au", "4g", 0, 0.3334, 0], ["Au", "4h", 0, 0.1635, 0.5]], "relaxed_in": "r²SCAN", "starting_structure": "a calculated one from the Alexandria database"}, "ground_state": {"method": "r²SCAN", "program": "dft", "energy_above_hull_meV_per_atom": 21, "magnetic_order": "none"}, "notes_on_the_results": {"notes": ["The plasma frequency is 7.79 eV at 10° from c, 7.36 along b and 7.27 at 10° from the normal to the bc plane, with a root mean square of 7.48. On their own k-mesh, these sums have 0.28 states per eV and atom at the Fermi level.", "The resistivity times λ is 9.84 × 10⁻¹⁶ Ω m² at 3° from c, 10.6 at 3° from the normal to the bc plane and 10.9 along b, with a harmonic mean of 10.5.", "The remaining notes are on the crystal's structure and ground state.", "Another structure of this formula, one from Alexandria in space group Cmmm, lies 18 meV per atom below the crystal."]}, "run_times": {"this_property": ["r²SCAN single point with band energies, 21 runs (6 atoms, 8×8×8 k-mesh): from 9 s to 31 s (both of those: bands at 1,334 k-points) on 16 vCPUs, summing to 6.5 min.", "BoltzTraP2, band interpolation and Boltzmann transport, 3 runs (6 atoms, 5 bands): from 8 s (205 irreducible k-points) to 18 s (1,550 irreducible k-points) on 4 vCPUs (AMD EPYC), summing to 37 s.", "BoltzTraP2, band interpolation and Boltzmann transport, 2 runs (6 atoms, 5 bands): 58 s (4,395 irreducible k-points) and 7.3 min (12,008 irreducible k-points) on 32 vCPUs (AMD EPYC).", "Together these used 6.2 vCPU-hours."]}}